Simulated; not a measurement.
{"formula": "MgTaSn", "space_group": "P4/nmm", "property": "orbital make-up of the electronic states", "method": {"name": "r²SCAN, with Löwdin's projections of the states", "program": "our DFT code", "known_error": "In our tests on 61 crystals, our DFT code and VASP agreed within 0.05 eV on a centre and 1 point on a share nine times in ten, but another choice of orbitals often changes a share by 10 to 60% of itself, and typically moves a centre by 0.1 eV, or by 0.3 for an early metal's d and 0.7 for a metal's p."}, "notes": ["Our DFT code projects the states on free atoms' orbitals, made orthogonal by Löwdin's method, and our own script averages over energy, so counts and shares are approximate.", "A shell's centre is the mean energy of the middle 80% of its filled states, over all its element's atoms, and its marks are the means around their 10% and 90% points. Its count includes its share of the bonds, so a formally empty shell has one too.", "Energies are from the Fermi level, and states are counted down to −17 eV. A shell may have gaps between its marks, so its centre is a mean and needn't be a level. Weight in a distant band can pull a mark far out, and the centre too.", "Densities of states are of both spins, and are converged to about 5%, except beside narrow peaks and in dips. Those at the Fermi level are averaged over about 0.1 eV, so beside a steep edge they take in its tail.", "The rest of the states lies in shells that aren't named, such as most elements' outer s, or in no orbital, as between the atoms. Most metals' empty p shells aren't projected on, so their neighbours' counts and shares take in part of that weight.", "These states are calculated without spin–orbit coupling, which would split Sn 5p and Ta 5d.", "The remaining notes are on the crystal's structure and ground state.", "r²SCAN puts grey tin, the reference for Sn, about 0.1 eV per atom too far below white tin, the metal (against the real difference in Mehl et al., arXiv:2010.07168). So a metal's formation energy can be about 0.1 eV too high for each Sn atom, as our fit to measured intermetallics also finds, with a wide scatter. That changes its energy above the hull only where elemental Sn is a competing phase."], "structure": {"origin_choice": 2, "cell": {"a": 4.145, "c": 7.336}, "sites": [["Mg", "2c", 0.25, 0.25, 0.3209], ["Ta", "2a", 0.75, 0.25, 0], ["Sn", "2c", 0.25, 0.25, 0.7174]], "relaxed_in": "r²SCAN", "starting_structure": "a calculated one from the Alexandria database"}, "values": {"filled_shells": {"Ta 5d": {"electrons_per_atom": 4.2, "centre_eV": -1.82, "lower_mark_eV": -4.6, "upper_mark_eV": -0.5}, "Sn 5s": {"electrons_per_atom": 1.5, "centre_eV": -7.56, "lower_mark_eV": -9.0, "upper_mark_eV": -3.1}, "Sn 5p": {"electrons_per_atom": 3.5, "centre_eV": -2.54, "lower_mark_eV": -4.9, "upper_mark_eV": -0.6}}, "states_at_the_fermi_level_per_eV_per_atom": 0.36, "mean_states_per_eV_per_atom_in_ranges_from_the_fermi_level": {"−1.5 to 0 eV": 0.74, "−0.3 to 0 eV": 0.46, "0 to 0.3 eV": 0.32, "0 to 1.5 eV": 0.19}, "shares_at_the_fermi_level_percent": {"Ta 5d": 56, "Sn 5p": 34, "Sn 5s": 3, "the rest": 7}, "states_at_the_fermi_level_per_eV_per_atom_of_its_element": {"Ta 5d": 0.61, "Sn 5s": 0.032, "Sn 5p": 0.37}}, "ground_state": {"method": "r²SCAN", "program": "our DFT code", "energy_above_hull_meV_per_atom": 49, "magnetic_order": "none"}, "notes_on_the_results": {"notes": ["Within 1.5 eV of the Fermi level the density of states, per eV and atom and averaged over about 0.1 eV, is highest (0.95) at −0.80 eV. It stays above half of that from −2.68 to −0.18 eV, which reaches beyond those 1.5 eV. Within 1.5 eV of the Fermi level it is lowest (0.11) at +0.75 eV."]}, "run_times": {"this_property": ["Our DFT code, r²SCAN single point with density of states (6 atoms, 405 k-points, 2,304-point k-mesh for the density of states): 30 s on 4 vCPUs (AMD EPYC)."]}}